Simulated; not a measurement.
{"formula": "Ca2W3O8", "space_group": "Cm", "property": "dielectric response", "method": {"name": "r²SCAN+U (U = 3 eV on W) perturbation theory, at 0 K", "program": "dft", "known_error": "In our tests against measurements, in r²SCAN without a U, electronic permittivities over 5, in transition metals' compounds, were typically 16% too high (12 crystals), and static ones under 20 in those compounds were 13% off (10, mostly measured at room temperature)."}, "notes": ["The indices and the reflectance, at normal incidence, hold well below the gap and above the vibrations, and the polarisability is by Clausius and Mossotti's relation. A single permittivity is a mean over directions, and the single index and the reflectance follow from the mean electronic permittivity. The principal indices are listed lowest first, and the birefringence is their spread.", "Tensors have x along a and y in the plane of a and b, and a Born tensor is that of the atom at its site's listed position, with a row for each direction of the field. An element's sites are numbered in the structure's order.", "The listed frequencies are harmonic, at Γ and transverse, with each degenerate set given once. Stability away from Γ wasn't calculated.", "The static permittivity is for a cell that keeps its shape, so it leaves out any part from a piezoelectric strain.", "The values leave out spin–orbit coupling.", "The remaining notes are on the crystal's structure and ground state.", "A U works against bonds between atoms of Mo or W, and favours moments in their place. There are such bonds in this crystal, whose energy above the hull may therefore be much too high, unless the competing phases have them too.", "In our tests on oxides, the gap in r²SCAN with a U missed measured ones by 0.5 eV on average, and was about as often too wide as too narrow."], "caution": "Some of these results are doubtful; see the notes after them.", "values": {"static_permittivity": 13.2, "electronic_permittivity": 5.55, "ionic_permittivity": 7.64, "refractive_index": 2.36, "principal_refractive_indices": [1.928, 2.484, 2.601], "birefringence": 0.673, "reflectance_below_the_gap": 0.163, "electronic_polarisability_Å3_per_formula_unit": 23.6, "static_permittivity_tensor": [[9.2, 0, -1.15], [0, 16.3, 0], [-1.15, 0, 14.1]], "electronic_permittivity_tensor": [[3.95, 0, -0.71], [0, 6.77, 0], [-0.71, 0, 5.94]], "born_charges_e": [{"site": "Ca1", "mean": 2.63, "tensor": [[3.37, 0, 0.23], [0, 2.44, 0], [0.44, 0, 2.08]]}, {"site": "Ca2", "mean": 2.79, "tensor": [[3.51, 0, 0.39], [0, 2.06, 0], [0.17, 0, 2.79]]}, {"site": "W1", "mean": 3.22, "tensor": [[3.38, 0, -1.51], [0, 1.98, 0], [-2.75, 0, 4.3]]}, {"site": "W2", "mean": 4.19, "tensor": [[2.14, 0.15, 0.11], [-0.22, 6.37, 0.4], [0.29, 0.03, 4.07]]}, {"site": "O1", "mean": -2.9, "tensor": [[-1.72, 0, 0.34], [0, -5.84, 0], [0.05, 0, -1.13]]}, {"site": "O2", "mean": -2.97, "tensor": [[-2.13, 0, 0.65], [0, -5.39, 0], [1.1, 0, -1.37]]}, {"site": "O3", "mean": -0.96, "tensor": [[-1.68, 0, -0.63], [0, -0.51, 0], [-0.38, 0, -0.69]]}, {"site": "O4", "mean": -1.65, "tensor": [[-1.5, 0, 0.49], [0, -0.31, 0], [0.56, 0, -3.13]]}, {"site": "O5", "mean": -2.66, "tensor": [[-1.98, -0.76, 0.43], [-1.09, -2.04, -0.03], [0.84, 0.84, -3.97]]}, {"site": "O6", "mean": -1.62, "tensor": [[-1.77, 0.22, -0.51], [0.64, -1.54, 0.59], [-0.72, 0.52, -1.53]]}], "infrared_active_frequencies_cm-1": [136, 152, 159, 180, 186, 203, 207, 224, 230, 261, 263, 290, 306, 309, 335, 337, 362, 366, 399, 406, 427, 430, 442, 464, 488, 491, 509, 530, 532, 556, 583, 609, 645, 679, 686, 741], "permittivity_that_each_adds": [0.0, 0.0, 0.05, 0.28, 0.2, 0.48, 0.07, 0.22, 0.05, 0.62, 0.0, 0.51, 0.11, 0.05, 0.37, 0.23, 0.11, 0.48, 0.15, 0.21, 0.96, 0.21, 0.45, 0.04, 0.17, 0.27, 0.0, 0.22, 0.34, 0.05, 0.17, 0.25, 0.01, 0.19, 0.08, 0.03], "other_optical_frequencies_cm-1": [], "highest_polar_longitudinal_frequency_cm-1": 777}, "structure": {"cell": {"a": 11.528, "b": 5.834, "c": 5.065, "beta": 105.64}, "sites": [["Ca", "2a", 0, 0, 0], ["Ca", "2a", 0.4416, 0, 0.3269], ["W", "2a", 0.714, 0, 0.0996], ["W", "4b", 0.2142, 0.2694, 0.6687], ["O", "2a", 0.1162, 0, 0.7185], ["O", "2a", 0.3082, 0, 0.5777], ["O", "2a", 0.5797, 0, 0.7378], ["O", "2a", 0.8195, 0, 0.5308], ["O", "4b", 0.117, 0.2771, 0.2647], ["O", "4b", 0.3333, 0.2698, 0.0352]], "relaxed_in": "r²SCAN+U (U = 3 eV on W)", "starting_structure": "a calculated one from the Open Quantum Materials Database"}, "ground_state": {"method": "r²SCAN+U", "program": "dft", "energy_above_hull_meV_per_atom": 170, "magnetic_order": "none"}, "notes_on_the_results": {"notes": ["The k-mesh may be coarse for the vibrations. It wasn't refined further, since a small error in their forces would change the static permittivity by under 4%.", "Of the 7.64 that the ions add to the mean permittivity, 0.96 comes from the vibration at 427 cm⁻¹ (kinetic energy 94% O) and 0.62 from that at 261 cm⁻¹ (48% Ca, 26% O and 25% W). The lowest vibration that adds 0.1 or more is at 180 cm⁻¹ (66% Ca and 29% W), and adds 0.28. The polar vibrations' mean frequency, weighted by what each adds and taken over inverse squares, is 315 cm⁻¹.", "The lowest optical vibration's kinetic energy is 60% W, 27% Ca and 13% O, and the highest one's 98% O.", "The remaining notes are on the crystal's structure and ground state.", "The lowest calculated mixture of competing phases rests on the fitted energy of W, with which that metal's compounds are usually off by 0.1 eV for each of its atoms, and seldom by over 0.3. Alloys and other metal-rich compounds of W are left out in r²SCAN+U, and one of them might lower the mixture."]}, "run_times": {"this_property": ["r²SCAN+U DFPT Γ-point phonons, permittivity and Born charges with their ground state (13 atoms, 96 k-points, further k-points of its own for the field's response): 55 s on 16 vCPUs (AMD EPYC)."]}}